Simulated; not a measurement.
{"formula": "CaSn4Te5", "space_group": "I4/mmm", "property": "effective masses", "method": {"name": "r²SCAN+rVV10 without spin–orbit coupling or phonons, as the bare bands' conductivity masses, averaged over each edge's carriers at 300 K", "program": "The DFT code and BoltzTraP2 26.3.1", "known_error": "In our tests against HSE06 with spin–orbit coupling, r²SCAN's mean masses were 8% off for the electrons of 12 semiconductors and 13% off for the holes of nine, which were mostly too light."}, "notes": ["A carrier's mass is the harmonic mean over directions.", "The distance to the next band is the least at one k-point, among the states within 0.1 eV of the edge.", "Spin–orbit coupling on its heavy atoms can change the masses markedly.", "Coordinates of k are in the reciprocal axes of the conventional cell.", "The remaining notes are on the crystal's structure and ground state.", "The ground state's two gaps alone don't show whether spin–orbit coupling has inverted the bands.", "With spin–orbit coupling a gap in r²SCAN+rVV10 is usually too narrow, unless the bands are inverted, so it needn't be nearer the real one than the gap without."], "caution": "Some of these results are doubtful; see the notes after them.", "structure": {"cell": {"a": 4.479, "c": 31.822}, "sites": [["Ca", "2a", 0, 0, 0], ["Sn", "4e", 0, 0, 0.2007], ["Sn", "4e", 0, 0, 0.3997], ["Te", "2b", 0, 0, 0.5], ["Te", "4e", 0, 0, 0.1003], ["Te", "4e", 0, 0, 0.3]], "relaxed_in": "r²SCAN+rVV10", "starting_structure": "a calculated one, made by putting other elements into a structure from the Materials Project or the Crystallography Open Database and relaxing it with the learned potential PET-OMat"}, "values": {"electron_mass_mₑ": 0.19, "electron_masses_by_direction_mₑ": {"in the ab plane": 0.13, "along c": 1.0}, "electron_density_of_states_mass_mₑ": 0.71, "effective_density_of_conduction_states_at_300_K_per_cm3": 1.5e+19, "conduction_bottom_at": "near k = (0.47, 0, 0)", "distance_to_the_next_conduction_band_eV": 0.06, "hole_mass_mₑ": 0.068, "hole_masses_by_direction_mₑ": {"in the ab plane": 0.05, "along c": 0.24}, "hole_density_of_states_mass_mₑ": 0.2, "effective_density_of_valence_states_at_300_K_per_cm3": 2.2e+18, "valence_top_at": "near k = (0.47, 0, 0)", "distance_to_the_next_valence_band_eV": 0.19}, "ground_state": {"method": "r²SCAN+rVV10", "program": "dft", "energy_above_hull_meV_per_atom": 10, "magnetic_order": "none"}, "notes_on_the_results": {"notes": ["Spin–orbit coupling may invert these bands, which would make these masses false.", "The remaining notes are on the crystal's structure and ground state.", "In r²SCAN+rVV10, a gap as narrow as this crystal's is often half the real one, or less."]}, "run_times": {"this_property": ["r²SCAN+rVV10 single point with band energies (10 atoms, 81 k-points, bands at 30 k-points): 18 s on 4 vCPUs (AMD EPYC).", "r²SCAN+rVV10 single point with band energies, 5 runs (10 atoms, 81 k-points): from 19 s (bands at 121 k-points) to 36 s (bands at 320 k-points) on 16 vCPUs (AMD EPYC), summing to 2.3 min.", "BoltzTraP2, band interpolation and Boltzmann transport (10 atoms, 9 bands, 611 irreducible k-points): 25 s on 4 vCPUs (Intel Xeon).", "Together these used 39 vCPU-minutes."]}}